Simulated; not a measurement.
{"formula": "Fe3Rh4Ir2", "space_group": "C2/m", "property": "Bader charges", "method": {"name": "r²SCAN, with Bader's analysis of the density", "program": "our DFT code", "known_error": "In our tests on over 100 crystals, our DFT code's and VASP's mean charges of an element differed by 0.01 e in the median, and by about 0.3 e at most, in perchlorates, where our DFT code's match a calculation with all the electrons."}, "notes": ["Sites are numbered by element in the order of the structure's list, and are given only where an element's atoms differ by 0.05 e or more.", "A Bader charge is not an oxidation state: in a salt it's usually smaller, and in an alloy it also counts how the atoms share the space.", "Our own script averages the atoms' charges, and gives any maximum of the density on a bond between two like atoms of a non-metal or metalloid to those atoms.", "Electrons between the atoms, as in an electride, count as an atom's unless the density has a maximum there.", "The values leave out spin–orbit coupling.", "The remaining notes are on the crystal's structure and ground state.", "r²SCAN puts the magnetic metals Cr, Fe and Co too low in energy beside many of their compounds, so one that has been made can seem unstable, most of all where that element is among its competing phases.", "r²SCAN can give a metal moments that are too large, or that the real one lacks, and can choose the wrong order."], "structure": {"cell": {"a": 13.671, "b": 2.705, "c": 7.831, "beta": 123.39}, "sites": [["Fe", "2a", 0, 0, 0], ["Fe", "4i", 0.1131, 0, 0.6694], ["Rh", "4i", 0.2235, 0, 0.3338], ["Rh", "4i", 0.446, 0, 0.6602], ["Ir", "4i", 0.3358, 0, 0.0039]], "relaxed_in": "r²SCAN", "starting_structure": "a calculated one from the Alexandria database"}, "values": {"mean_charges_e": {"Fe": 0.69, "Rh": -0.27, "Ir": -0.5}, "charges_of_unlike_sites_e": {"Rh1": -0.17, "Rh2": -0.37}, "mean_basin_volumes_Å3": {"Fe": 10.0, "Rh": 14.7, "Ir": 16.1}}, "ground_state": {"method": "r²SCAN", "program": "our DFT code", "energy_above_hull_meV_per_atom": 84, "magnetic_order": "antiferromagnetic"}, "run_times": {"this_property": ["Our DFT code, r²SCAN single point with Bader charges (18 atoms, 432 k-points, spin-polarised): 54 s on 16 vCPUs (AMD EPYC)."]}}